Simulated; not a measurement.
{"formula": "Ca3MgCu", "space_group": "P2_1/m", "property": "optical response and colour of a metal", "method": {"name": "r²SCAN", "program": "dft", "known_error": "In our tests on 21 metals, its reflectance near 633 nm missed the measured one by 4 percentage points in the median, but by 19 to 28 in copper, TiN and AuAl₂, and in an earlier test by 38 in VN."}, "notes": ["The spectrum is that of independent particles, without local fields or spin–orbit coupling. The free electrons' damping isn't calculated, but taken as 0.1 eV. The transitions between bands are smeared by 0.1 eV, and their lifetimes, which would smooth peaks and dips, are left out.", "A reflectance is a flat surface's at normal incidence, and the colour is that of its mirror reflection in daylight. They and ε are means over polarisations. The film is free-standing and has that mean ε, and the sunlight is AM1.5G. The sphere is far smaller than the wavelength, and a value for a range is a mean over photon energy.", "r²SCAN puts the filled d bands of Cu too high, so any transitions from them begin too low, in a true metal by some tenths of an eV.", "The lowest plasmon is taken as the first energy at which ε₁ rises through zero with an ε₂ under 2, or under 5 if that zero is sharp. The strongest peak of energy loss can lie far higher. Over 8 eV ε₁ often grazes zero, so the plasmon can be many eV wide, and another zero could have counted. Its energy hasn't been tested against measurement."], "values": {"unscreened_plasma_energy_of_free_electrons_eV": 3.72, "least_unscreened_plasma_energy_over_polarisations_eV": 3.16, "polarisation_of_plasmon_and_onset": "in the direction in which the crystal conducts best", "lowest_plasmon_eV": 9.36, "interband_onset_eV": null, "reflectance_percent": {"450 nm": 66, "550 nm": 76, "633 nm": 78, "650 nm": 79}, "permittivity_at_633_nm": {"ε1": -10, "ε2": 5.2}, "interband_ε2": {"0.5 eV": 79, "0.75 eV": 45, "1 eV": 24, "1.25 eV": 16, "1.5 eV": 9.7, "2 eV": 4.9, "3 eV": 2.4, "5 eV": 2.9}, "plasmonic_quality_−ε1/ε2_at_633_nm": 2.0, "colour_CIELAB": {"L*": 90, "a*": -1, "b*": 8, "C*": 8}, "sunlight_absorbed_by_an_opaque_piece_percent": 23, "daylight_through_a_10_nm_film_percent": 57, "width_of_hyperbolic_range_eV": 0.0, "absorption_of_a_small_sphere_in_water_um2_per_um3": {"400 to 700 nm": 62, "700 to 1350 nm": 3.9}, "mean_interband_ε2_from_800_to_2500_nm": 30}, "structure": {"cell": {"a": 8.784, "b": 4.236, "c": 9.01, "beta": 111.4}, "sites": [["Ca", "2e", 0.0485, 0.25, 0.2266], ["Ca", "2e", 0.3153, 0.25, 0.9133], ["Ca", "2e", 0.6789, 0.25, 0.4226], ["Mg", "2e", 0.6503, 0.25, 0.792], ["Cu", "2e", 0.0506, 0.25, 0.5686]], "relaxed_in": "r²SCAN", "starting_structure": "a calculated one from the Alexandria database"}, "ground_state": {"method": "r²SCAN", "program": "dft", "energy_above_hull_meV_per_atom": 63, "magnetic_order": "none"}, "notes_on_the_results": {"notes": ["The free electrons' plasma energy is 3.72 eV (4.2 along b, 3.7 at 29° from a and 3.2 at 51° from c). The plasmon is given for light polarised in the direction in which the crystal conducts best. With the transitions between bands, the lowest plasmon lies at 9.36 eV, where that polarisation's ε₁ rises through zero and ε₂, with the free electrons' part, is 0.32.", "Up to 8 eV, the mean ε₂ of the transitions between bands has a local peak of 3.1 at 4.7 eV. For light polarised in the direction in which the crystal conducts best, the ε₂ of the transitions between bands is already over 1 at 0.3 eV, the lowest energy that is looked at, so no onset is given. A clear window, in which it stays under 1 just above the plasmon, is looked for only where the plasmon lies under 5 eV.", "At 633 nm, depending on the polarisation, the reflectance runs from 72 to 82%, a contrast of 10 points.", "Between 0.5 and 5 eV, a small sphere of it in water absorbs with its most prominent peak at 2.90 eV, where its cross-section for each volume is 129 μm² per μm³ and ε is −3.5 + 2.0i for the polarisation that absorbs most. The sphere's plasmon needs ε₁ near −3.5 and a small ε₂.", "From 4.02 eV to 4.65 eV, ε₁ is negative for one polarisation and positive for another. But to count as hyperbolic it has to be larger in size than ε₂ in both, and no such range is 0.05 eV wide. Within that stretch it comes nearest at 4.52 eV, where ε is −1.2 + 2.8i at 53° from c and 0.24 + 3.1i at 32° from a."]}, "run_times": {"this_property": ["r²SCAN single point with independent-particle optics (10 atoms, 192 k-points, 176 bands, k·p interpolation between the k-points): 59 s on 16 vCPUs (AMD EPYC)."]}}